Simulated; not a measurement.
{"material": "amorphous Zr₆₂Si₂₆Ti₁₂", "family": "amorphous metals", "design": {"base": "Zr", "second": "Ti", "second_percent": 12, "third": "Si", "third_percent": 26, "fourth": null, "fourth_percent": 0}, "nominal_atomic_percent": {"Si": 26.0, "Ti": 12.0, "Zr": 62.0}, "method": "One cell of this glass, which learned potentials quenched from the melt and DFT then relaxed. One cell's values scatter about the glass's. Where there is nitrogen, springs keep its atoms from pairing while a cell is hot, so a real melt might lose that nitrogen as gas. So fast a quench leaves more disorder than a real glass has, and the composition may really crystallise or unmix. VASP then calculated the cells in r²SCAN at one k-point, without spin. A learned potential proposes how the ions follow a strain, and directions in which it slides are pinned. That can leave one cell's modulus a fifth too high. The moduli are Voigt's averages, an upper bound. Neighbours are counted within the mean of their solid-angle shells, and their means are over the atoms. The formation energy is from the elements' crystals and molecules, with no correction.", "check_against_measurements": {"summary": "Against measurements on amorphous metals, this method's mean error, and its root-mean-square error in a change, were: density 3% high and 9% (31 cases); Young's modulus 9% low and 17% (58 cases, and 2 with no value). Over amorphous materials of all sorts, they were 1% high and 2% for 50 bond lengths, and 1% high and 13% for 53 coordination numbers. No formation energy or thermal conductivity was compared. Magnetisations were compared almost only for alloys rich in Fe, Co and Ni. The spins start parallel, so a dilute alloy can keep a moment here and really be no ferromagnet, as Co₄₅Y₅₅ did, with 0.12 T.", "properties": {"density": {"bar": "missed, with an error in a change of 9%, against a bar of 5.5% and 80% for predicting no change", "least_change_taken_as_resolved": "10%"}, "Young's modulus": {"bar": "missed, with an error in a change of 17% (20% among films), against a bar of 11% and 81% for predicting no change", "least_change_taken_as_resolved": "22%"}}}, "caution": "Some of these results are doubtful; see the notes after them.", "atoms_in_the_cell": {"Si": 26, "Ti": 12, "Zr": 62}, "density_g_per_cm3": 5.767, "mean_coordination": 11.84, "mean_bond_length_angstrom": 3.06, "formation_energy_ev_per_atom": -0.4, "failures": ["It gave no elastic constants. They came out unstable, which this method's noise can cause."], "structure_from_the_learned_potential": {"cubic_cell_side_angstrom": 12.605, "positions_angstrom": {"Si": [[2.909, 12.063, 10.111], [11.78, 10.81, 11.321], [3.489, 5.185, 11.107], [1.286, 3.652, 2.541], [1.881, 10.365, 6.909], [11.262, 1.041, 3.355], [4.637, 8.334, 9.55], [6.679, 5.015, 0.391], [9.558, 7.875, 10.518], [0.356, 3.483, 10.403], [6.932, 8.964, 0.374], [7.495, 10.093, 8.023], [2.813, 0.454, 4.491], [1.036, 8.856, 1.586], [10.824, 11.957, 7.028], [0.075, 1.074, 7.158], [11.569, 4.431, 5.678], [7.709, 11.685, 2.882], [11.166, 9.728, 4.161], [7.761, 2.78, 6.505], [0.382, 5.365, 11.938], [2.59, 5.024, 7.32], [5.596, 8.404, 4.372], [7.332, 1.452, 11.687], [9.07, 6.319, 2.976], [10.893, 5.485, 0.565]], "Ti": [[0.336, 3.62, 7.707], [7.139, 8.801, 10.3], [8.953, 4.494, 4.928], [4.558, 5.883, 8.904], [7.058, 5.218, 7.204], [9.755, 11.853, 4.424], [6.382, 6.763, 2.415], [12.084, 9.44, 6.801], [9.813, 4.4, 7.624], [12.5, 6.389, 7.247], [3.444, 2.311, 2.68], [8.146, 4.087, 2.292]], "Zr": [[5.372, 0.786, 6.128], [10.442, 1.953, 5.949], [1.051, 8.697, 4.372], [7.597, 5.724, 10.036], [9.288, 9.637, 6.121], [8.023, 1.551, 4.099], [0.763, 0.862, 11.293], [9.262, 7.363, 7.885], [11.967, 8.374, 9.319], [6.021, 3.664, 4.393], [0.788, 6.135, 1.844], [8.542, 9.112, 2.871], [2.649, 0.414, 7.337], [11.078, 3.995, 3.035], [8.02, 2.508, 9.252], [8.226, 0.06, 7.272], [4.653, 10.237, 11.492], [6.787, 10.763, 5.267], [5.224, 0.845, 9.736], [8.629, 6.89, 0.247], [9.904, 10.499, 9.238], [2.419, 7.423, 12.204], [9.411, 10.016, 12.438], [10.008, 0.379, 11.428], [11.987, 7.976, 12.103], [7.726, 7.026, 5.169], [4.049, 5.017, 1.911], [3.818, 0.5, 0.073], [2.823, 2.949, 9.424], [2.495, 11.076, 2.466], [1.368, 5.444, 4.779], [11.821, 11.06, 1.737], [9.161, 1.018, 1.466], [0.276, 11.822, 5.041], [3.805, 10.478, 5.052], [2.174, 9.35, 9.574], [2.781, 7.8, 7.108], [6.789, 11.781, 0.383], [3.4, 7.811, 2.722], [1.038, 0.982, 1.867], [10.911, 7.008, 4.976], [6.053, 2.497, 1.317], [0.287, 11.626, 8.892], [11.031, 1.833, 9.224], [4.536, 6.018, 5.418], [7.429, 11.744, 10.162], [5.221, 0.201, 3.117], [4.774, 10.736, 8.188], [5.327, 7.038, 11.987], [5.254, 3.261, 7.766], [5.575, 3.59, 10.964], [11.101, 7.888, 2.147], [5.356, 10.0, 2.23], [6.035, 8.036, 7.199], [11.74, 2.894, 0.231], [1.404, 5.976, 9.551], [8.907, 3.627, 12.083], [1.697, 10.641, 12.187], [10.816, 5.332, 10.225], [2.266, 3.347, 12.6], [0.735, 2.275, 4.818], [3.274, 3.051, 5.562]]}}, "structure_relaxed_by_dft": {"cubic_cell_side_angstrom": 12.608, "positions_angstrom": {"Si": [[2.928, 12.022, 10.132], [11.885, 10.787, 11.306], [3.604, 5.262, 11.085], [1.168, 3.648, 2.424], [1.871, 10.379, 6.989], [11.194, 1.027, 3.387], [4.238, 8.153, 9.602], [6.715, 4.989, 0.416], [9.481, 7.838, 10.511], [0.423, 3.546, 10.376], [6.913, 9.223, 0.071], [7.442, 10.101, 8.063], [2.883, 0.435, 4.675], [1.032, 8.898, 1.589], [10.819, 11.968, 7.042], [0.173, 1.112, 7.143], [11.631, 4.399, 5.602], [7.722, 11.68, 2.866], [11.135, 9.744, 4.15], [7.88, 2.775, 6.524], [0.427, 5.451, 11.913], [2.5, 5.097, 7.261], [5.656, 8.435, 4.277], [7.428, 1.44, 11.678], [9.114, 6.302, 2.964], [10.909, 5.573, 0.518]], "Ti": [[0.325, 3.62, 7.706], [6.977, 8.608, 10.152], [9.005, 4.529, 4.97], [4.637, 5.74, 8.752], [7.033, 5.226, 7.172], [9.699, 11.853, 4.506], [6.373, 6.539, 2.592], [12.085, 9.446, 6.723], [9.963, 4.533, 7.584], [12.578, 6.28, 7.144], [3.298, 2.293, 2.802], [8.142, 4.044, 2.332]], "Zr": [[5.443, 0.727, 6.127], [10.507, 1.96, 5.993], [1.045, 8.714, 4.372], [7.575, 5.682, 10.062], [9.274, 9.653, 6.157], [8.143, 1.604, 4.082], [0.866, 0.951, 11.222], [9.111, 7.372, 7.841], [11.789, 8.107, 9.068], [6.032, 3.601, 4.391], [0.775, 6.198, 1.813], [8.443, 9.069, 2.914], [2.729, 0.392, 7.455], [11.03, 3.978, 2.981], [8.146, 2.554, 9.308], [8.246, 0.074, 7.435], [4.575, 10.155, 11.437], [6.797, 10.774, 5.322], [5.328, 0.722, 9.81], [8.566, 6.953, 0.262], [9.939, 10.424, 9.263], [2.481, 7.504, 12.161], [9.45, 10.062, 12.481], [10.106, 0.331, 11.32], [12.022, 8.048, 11.952], [7.723, 7.021, 5.167], [4.005, 5.02, 1.843], [3.735, 0.626, 0.109], [2.927, 3.032, 9.412], [2.442, 11.191, 2.601], [1.444, 5.343, 4.688], [11.803, 11.056, 1.713], [9.177, 0.963, 1.411], [0.264, 11.829, 5.067], [3.817, 10.435, 5.085], [1.832, 9.453, 9.729], [2.69, 7.823, 7.155], [6.61, 11.923, 0.458], [3.391, 7.835, 2.664], [0.94, 1.013, 1.734], [10.956, 7.029, 4.95], [6.019, 2.5, 1.325], [0.247, 11.72, 8.86], [11.119, 1.896, 9.197], [4.554, 6.047, 5.412], [7.452, 11.527, 10.408], [5.266, 0.284, 3.177], [4.682, 10.627, 8.199], [5.386, 7.057, 12.139], [5.442, 3.058, 7.898], [5.6, 3.524, 10.987], [11.058, 7.947, 2.09], [5.295, 10.011, 2.137], [5.929, 8.051, 7.214], [11.764, 2.974, 0.207], [1.503, 6.079, 9.56], [8.934, 3.635, 12.144], [1.75, 10.781, 12.351], [10.85, 5.324, 10.214], [2.289, 3.399, 12.549], [0.765, 2.234, 4.737], [3.366, 2.994, 5.751]]}}, "notes_on_the_results": {"known_limit": "The mean bond length averages each kind of bond's median length, by their numbers. So it isn't a true mean, and can't show a tail of long bonds. This method's moduli of metallic glasses are probably too high for r²SCAN, because DFT's stresses are taken along the ions' moves that a learned potential proposes. "}, "run_times": ["melt and quench on the learned potential PET-MAD-S 1.6, 6 runs (100 atoms): 3,836 to 7,049 s each on 4 vCPUs (AMD EPYC, Intel Xeon).", "r²SCAN relaxation in VASP, 6 runs (100 atoms): 801 to 2,194 s each on 16 vCPUs (AMD EPYC, Intel Xeon).", "r²SCAN elastic constants in VASP, 5 runs (100 atoms): 1,358 to 1,845 s each on 16 vCPUs (AMD EPYC, Intel Xeon).", "r²SCAN elastic constants in VASP, with no result: 2,315 s on 16 vCPUs (Intel Xeon)."]}